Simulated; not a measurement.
{"formula": "Mg2PdGa3", "space_group": "P6_3/mmc", "property": "Bader charges", "method": {"name": "r²SCAN, with Bader's analysis of the density", "program": "our DFT code", "known_error": "In our tests on over 100 crystals, our DFT code's and VASP's mean charges of an element differed by 0.01 e in the median, and by about 0.3 e at most, in perchlorates, where our DFT code's match a calculation with all the electrons."}, "notes": ["A Bader charge is not an oxidation state: in a salt it's usually smaller, and in an alloy it also counts how the atoms share the space.", "Our own script averages the atoms' charges, and gives any maximum of the density on a bond between two like atoms of a non-metal or metalloid to those atoms.", "Electrons between the atoms, as in an electride, count as an atom's unless the density has a maximum there."], "structure": {"cell": {"a": 5.233, "c": 8.495}, "sites": [["Mg", "4f", "1/3", "2/3", 0.0596], ["Pd", "2a", 0, 0, 0], ["Ga", "6h", 0.8307, 0.6614, 0.25]], "relaxed_in": "r²SCAN", "starting_structure": "a calculated one from the Alexandria database"}, "values": {"mean_charges_e": {"Mg": 1.59, "Pd": -1.51, "Ga": -0.56}, "mean_basin_volumes_Å3": {"Mg": 6.5, "Pd": 25.5, "Ga": 20.7}}, "ground_state": {"method": "r²SCAN", "program": "our DFT code", "energy_above_hull_meV_per_atom": 0, "magnetic_order": "none"}, "run_times": {"this_property": ["Our DFT code, r²SCAN single point with Bader charges (12 atoms, 600 k-points): 26 s on 4 vCPUs (AMD EPYC)."]}}